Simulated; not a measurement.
{"material": "R32 Ni₃S₂(10-11) on P-3m1 PtTe₂(0001)", "family": "joints between two conductors", "design": {"substrate": "PtTe2", "film": "Ni3S2", "fit": 1}, "method": "One abrupt interface between two stoichiometric slabs in vacuum, at 0 K, with the film strained to the substrate. Each crystal was relaxed beforehand in r²SCAN+rVV10 in VASP. The learned potential PET-MAD ranked its faces and endings, and with D3 chose the arrangement, and but for a ferromagnet set the film's thinning and inner displacements and each slab's far face, which DFT holds as they are. r²SCAN+rVV10 in our DFT code (PAW, 480 eV, dipole correction) relaxed up to 6 Å on each side of the interface, and the same atoms of each slab alone, for up to three pairs of endings. The values are those of the pair with the highest work of separation less what its two cuts cost in the potential.", "check_against_measurements": {"summary": "The works were compared with published values for 30 pairs. The 6 pairs of solid elements, whose values rest on estimated surface energies, were 0.27 J/m² off (root mean square), but the 24 of a metal on a carbide, nitride or boride, mostly measured as liquid drops and then raised by 28% (the median by which the solid metals' calculated surface energies exceed their liquids' measured surface tensions), were 1.3 J/m² too high on average, and their differences hardly beat predicting none (1.15 against 1.26 J/m²). The work functions of 41 faces, nearly all of elements, were 0.31 eV off, and 0.11 eV too low on average. Works between other compounds, and the distance, are unchecked. About a fifth of the library was added after this comparison: most of its magnets, ordered alloys and semimetals, every crystal of over 24 atoms, and those with Pr, Nd or a noble gas.", "properties": {"work of separation": {"bar": "missed, with an error in a change of 1.18 J/m², against a bar of 0.45 and 1.44 for predicting no change", "least_change_taken_as_resolved": "1.45 J/m²"}, "contact potential": {"bar": "missed, with an error in a change of 0.41 eV, against a bar of 0.30 and 0.82 for predicting no change", "least_change_taken_as_resolved": "0.45 eV"}}}, "warnings": ["Nothing tests whether the two crystals would react, or whether this interface could be grown. Other faces, endings or oxygen contents can give very different values."], "substrate": {"formula": "PtTe2", "space_group": "P-3m1", "lattice_lengths_A": [4.042, 4.042, 5.304], "face": "(0001)", "cells_in_the_ending": 1, "outer_planes_before_relaxing": "Te, Pt at 1.4 Å, Te at 2.7 Å", "bare_work_function_eV": 4.5}, "film": {"formula": "Ni3S2", "space_group": "R32", "lattice_lengths_A": [5.659, 5.659, 7.032], "face": "(10-11)", "cells_in_the_ending": 1, "outer_planes_before_relaxing": "NiS, Ni at 1.0 Å, NiS at 2.0 Å", "bare_work_function_eV": 4.66}, "fit": "5 cells of Ni₃S₂(10-11) on 6 of PtTe₂(0001), with [1-10-1] along [11-20], in 84.9 Å² and 129 atoms; the film is strained by +4.5% and +0.5% in the plane and −2.3% along its normal", "values": {"work_of_separation_J_per_m2": 0.75, "shortest_distance_across_A": 2.48, "contact_potential_eV": 0.16}, "standard_errors": {}, "definitions": {"work_of_separation_J_per_m2": "The energy to part the interface into two relaxed slabs, with the film still strained.", "shortest_distance_across_A": "The shortest distance between an atom of the substrate and one of the film.", "contact_potential_eV": "The film's work function less the substrate's, on the bare faces that join."}, "search": ["the learned potential PET-MAD, with D3's dispersion, relaxed 32 placings, and has a work of separation of 0.84 J/m² for this one", "PtTe₂ ends, before relaxing and in one cell of its face, in Te, Pt at 1.4 Å, Te at 2.7 Å", "Ni₃S₂ ends, before relaxing and in one cell of its face, in NiS, Ni at 1.0 Å, NiS at 2.0 Å"], "other_endings": [], "bonding": "shortest distance across 2.48 Å (Ni–Te, the film's atom first); contacts within 1.17 times their covalent radii and 0.7 Å of both atoms' shortest: Ni–Te 5.9 per nm² at 2.48–2.70 Å", "structure": {"cell_A": [[4.042, 0.0, 0.0], [-0.0, 21.005, 0.0], [0.0, 0.0, 40.32]], "symbols": "Te Pt Te Te Pt Te Te Pt Te Te Pt Te Te Pt Te Te Pt Te Te Pt Te Te Pt Te Te Pt Te Te Pt Te Te Pt Te Te Pt Te Te Pt Te Te Pt Te Te Pt Te Te Pt Te Te Pt Te Te Pt Te Ni S Ni S Ni Ni S Ni S Ni Ni S Ni S Ni Ni S Ni S Ni Ni S Ni S Ni Ni S Ni S Ni Ni S Ni S Ni Ni S Ni S Ni Ni S Ni S Ni Ni S Ni S Ni Ni S Ni S Ni Ni S Ni S Ni Ni S Ni S Ni Ni S Ni S Ni Ni S Ni S Ni", "substrate_atoms": 54, "positions_from_the_learned_potential_A": [[2.02, 1.16, 7.25], [4.04, 21.0, 8.63], [4.04, 2.33, 9.99], [2.02, 1.17, 12.64], [0.0, 0.0, 14.01], [4.04, 2.33, 15.37], [2.0, 1.26, 18.21], [4.03, 0.07, 19.56], [3.96, 2.51, 20.95], [4.04, 4.66, 7.25], [2.02, 3.5, 8.63], [2.02, 5.83, 9.99], [-0.0, 4.67, 12.64], [2.02, 3.5, 14.01], [2.02, 5.83, 15.37], [4.04, 4.65, 18.05], [2.0, 3.62, 19.52], [2.11, 6.17, 20.68], [2.02, 8.16, 7.25], [4.04, 7.0, 8.63], [4.04, 9.33, 9.99], [2.02, 8.17, 12.64], [-0.0, 7.0, 14.01], [4.04, 9.34, 15.37], [2.08, 8.14, 17.74], [0.06, 7.09, 19.17], [4.04, 9.4, 20.47], [4.04, 11.67, 7.25], [2.02, 10.5, 8.63], [2.02, 12.83, 9.99], [-0.0, 11.67, 12.64], [2.02, 10.5, 14.01], [2.02, 12.84, 15.37], [0.0, 11.74, 17.84], [2.03, 10.46, 19.07], [2.06, 12.52, 20.72], [2.02, 15.17, 7.25], [4.04, 14.0, 8.63], [4.04, 16.33, 9.99], [2.02, 15.17, 12.64], [-0.0, 14.0, 14.01], [4.04, 16.34, 15.37], [1.98, 15.15, 18.18], [4.02, 13.9, 19.49], [3.87, 16.16, 20.95], [4.04, 18.67, 7.25], [2.02, 17.5, 8.63], [2.02, 19.83, 9.99], [4.04, 18.67, 12.64], [2.02, 17.5, 14.01], [2.02, 19.84, 15.37], [4.03, 18.68, 18.17], [1.97, 17.46, 19.54], [2.04, 19.82, 20.81], [1.71, 6.5, 32.95], [3.75, 7.34, 33.07], [3.79, 9.48, 32.12], [1.81, 9.48, 31.13], [2.86, 7.43, 31.04], [1.76, 6.29, 29.17], [3.82, 7.33, 29.09], [3.8, 9.42, 28.16], [1.79, 9.42, 27.18], [2.77, 7.34, 27.14], [1.65, 6.19, 25.26], [3.66, 7.23, 25.08], [3.72, 9.31, 24.09], [1.74, 9.35, 23.2], [2.48, 7.12, 23.11], [1.71, 10.7, 32.95], [3.75, 11.54, 33.07], [3.79, 13.68, 32.12], [1.81, 13.68, 31.13], [2.86, 11.63, 31.04], [1.76, 10.49, 29.17], [3.82, 11.53, 29.09], [3.8, 13.62, 28.16], [1.79, 13.59, 27.22], [2.77, 11.52, 27.12], [1.67, 10.39, 25.17], [3.68, 11.43, 25.07], [3.74, 13.58, 24.21], [1.74, 13.72, 23.35], [2.5, 11.59, 23.14], [1.71, 14.9, 32.95], [3.75, 15.74, 33.07], [3.79, 17.88, 32.12], [1.81, 17.88, 31.13], [2.86, 15.83, 31.04], [1.76, 14.69, 29.17], [3.82, 15.73, 29.09], [3.8, 17.82, 28.16], [1.78, 17.79, 27.25], [2.77, 15.74, 27.18], [1.71, 14.66, 25.3], [3.75, 15.66, 25.22], [3.74, 17.77, 24.29], [1.74, 17.74, 23.42], [2.72, 15.73, 23.25], [1.71, 19.1, 32.95], [3.75, 19.94, 33.07], [3.79, 1.08, 32.12], [1.81, 1.08, 31.13], [2.86, 20.03, 31.04], [1.76, 18.89, 29.17], [3.82, 19.93, 29.09], [3.8, 1.02, 28.16], [1.78, 0.99, 27.23], [2.77, 19.95, 27.18], [1.68, 18.81, 25.33], [3.71, 19.85, 25.19], [3.76, 0.88, 24.23], [1.75, 0.95, 23.35], [2.5, 19.85, 23.25], [1.71, 2.3, 32.95], [3.75, 3.14, 33.07], [3.79, 5.28, 32.12], [1.81, 5.28, 31.13], [2.86, 3.23, 31.04], [1.76, 2.09, 29.17], [3.82, 3.13, 29.09], [3.8, 5.22, 28.16], [1.79, 5.21, 27.22], [2.77, 3.13, 27.17], [1.71, 1.98, 25.28], [3.75, 3.0, 25.2], [3.72, 5.07, 24.25], [1.71, 4.98, 23.41], [2.73, 2.97, 23.22]], "relaxed_positions_A": [[2.02, 1.16, 7.25], [4.04, 21.0, 8.63], [4.04, 2.33, 9.99], [2.02, 1.17, 12.64], [0.0, 0.0, 14.01], [4.04, 2.33, 15.37], [2.01, 1.25, 18.21], [4.05, 0.06, 19.54], [3.96, 2.51, 20.95], [4.04, 4.66, 7.25], [2.02, 3.5, 8.63], [2.02, 5.83, 9.99], [0.0, 4.67, 12.64], [2.02, 3.5, 14.01], [2.02, 5.83, 15.37], [4.06, 4.65, 18.01], [2.02, 3.62, 19.48], [2.12, 6.16, 20.64], [2.02, 8.16, 7.25], [4.04, 7.0, 8.63], [4.04, 9.33, 9.99], [2.02, 8.17, 12.64], [0.0, 7.0, 14.01], [4.04, 9.34, 15.37], [2.08, 8.14, 17.69], [0.06, 7.08, 19.11], [4.05, 9.38, 20.41], [4.04, 11.67, 7.25], [2.02, 10.5, 8.63], [2.02, 12.83, 9.99], [0.0, 11.67, 12.64], [2.02, 10.5, 14.01], [2.02, 12.84, 15.37], [0.02, 11.74, 17.81], [2.04, 10.47, 19.02], [2.08, 12.51, 20.69], [2.02, 15.17, 7.25], [4.04, 14.0, 8.63], [4.04, 16.33, 9.99], [2.02, 15.17, 12.64], [0.0, 14.0, 14.01], [4.04, 16.34, 15.37], [1.98, 15.15, 18.17], [4.02, 13.91, 19.45], [3.88, 16.14, 20.96], [4.04, 18.67, 7.25], [2.02, 17.5, 8.63], [2.02, 19.83, 9.99], [4.04, 18.67, 12.64], [2.02, 17.5, 14.01], [2.02, 19.84, 15.37], [4.07, 18.67, 18.16], [2.01, 17.46, 19.51], [2.08, 19.81, 20.81], [1.68, 6.45, 32.98], [3.72, 7.29, 33.1], [3.76, 9.43, 32.15], [1.77, 9.43, 31.16], [2.82, 7.38, 31.07], [1.73, 6.24, 29.2], [3.79, 7.28, 29.12], [3.77, 9.37, 28.19], [1.76, 9.38, 27.2], [2.74, 7.31, 27.16], [1.63, 6.16, 25.27], [3.65, 7.2, 25.1], [3.72, 9.29, 24.12], [1.75, 9.36, 23.21], [2.5, 7.12, 23.14], [1.68, 10.65, 32.98], [3.72, 11.49, 33.1], [3.76, 13.63, 32.15], [1.77, 13.63, 31.16], [2.82, 11.58, 31.07], [1.73, 10.44, 29.2], [3.79, 11.48, 29.12], [3.77, 13.57, 28.19], [1.76, 13.55, 27.24], [2.74, 11.49, 27.15], [1.66, 10.38, 25.2], [3.67, 11.41, 25.09], [3.72, 13.57, 24.23], [1.71, 13.72, 23.35], [2.51, 11.58, 23.14], [1.68, 14.85, 32.98], [3.72, 15.7, 33.1], [3.76, 17.83, 32.15], [1.77, 17.83, 31.16], [2.82, 15.78, 31.07], [1.73, 14.64, 29.2], [3.79, 15.69, 29.12], [3.77, 17.77, 28.19], [1.75, 17.77, 27.26], [2.75, 15.72, 27.21], [1.67, 14.64, 25.32], [3.71, 15.65, 25.23], [3.71, 17.75, 24.28], [1.71, 17.74, 23.4], [2.68, 15.72, 23.25], [1.68, 19.05, 32.98], [3.72, 19.9, 33.1], [3.76, 1.03, 32.15], [1.77, 1.03, 31.16], [2.82, 19.98, 31.07], [1.73, 18.84, 29.2], [3.79, 19.89, 29.12], [3.77, 0.97, 28.19], [1.75, 0.96, 27.25], [2.74, 19.91, 27.2], [1.64, 18.79, 25.33], [3.68, 19.83, 25.2], [3.74, 0.87, 24.25], [1.74, 0.95, 23.33], [2.51, 19.84, 23.26], [1.68, 2.25, 32.98], [3.72, 3.09, 33.1], [3.76, 5.23, 32.15], [1.77, 5.23, 31.16], [2.82, 3.18, 31.07], [1.73, 2.04, 29.2], [3.79, 3.08, 29.12], [3.77, 5.17, 28.19], [1.76, 5.18, 27.24], [2.75, 3.1, 27.19], [1.69, 1.96, 25.29], [3.73, 2.98, 25.22], [3.72, 5.05, 24.25], [1.71, 4.97, 23.39], [2.73, 2.97, 23.24]], "largest_force_eV_per_A": 0.014}, "run_times": ["structure search with the learned potential PET-MAD and D3 (129 atoms): 149 s on 16 vCPUs (AMD EPYC).", "r²SCAN+rVV10 relaxation of a slab in our DFT code, 3 runs (54 to 129 atoms): 35 to 543 s each on 16 vCPUs (AMD EPYC).", "r²SCAN+rVV10 single point of a slab in our DFT code, 3 runs (54 to 129 atoms): 70 to 371 s each on 16 vCPUs (AMD EPYC)."]}